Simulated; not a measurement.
{"formula": "KAu5", "space_group": "P6/mmm", "property": "Seebeck coefficient against doping and temperature", "of": {"carriers": "holes"}, "method": {"name": "Boltzmann equation at a constant relaxation time, on HSE06's bands with spin–orbit coupling, as our own script fitted them to its levels and r²SCAN's", "program": "The DFT code and BoltzTraP2 26.3.1", "known_error": "In our tests on five undoped semimetals at 300 K, it had the wrong sign in two, and missed the measured coefficients by 8 to 79 μV/K, while it gave another, Fe₂VAl, a false gap of about 1 eV. In later tests with the DFT code on ScAs and WSi₂, whose bands overlap by over 1 eV, it had the right signs, and missed their small coefficients by up to 7 μV/K. Our only test on a doped crystal whose bands overlap by over 0.1 eV in r²SCAN was Cu₃SbSe₄, which is really a semiconductor, and there it missed measured coefficients by up to 370 μV/K."}, "notes": ["Each mass is that of one parabolic band with as many holes and the same conductivity or Seebeck coefficient. Those are of the holes alone, and count the undoped crystal's own among them. The Seebeck mass is null where no such band was found.", "The values without an axis are for grains of all orientations side by side.", "While one sign of carrier conducts, the coefficient depends on how the relaxation time changes with energy, and not on its length. The second set of values has scattering in proportion to the density of states, which in doped crystals missed measurements by more, nearly always falling short, and sometimes had the wrong sign. Among undoped semimetals it had the measured sign in CoSi, NbP, NbAs, TaAs and ScAs, but on r²SCAN's bands not in Fe₂VAl.", "Doping only moves the Fermi level in the static crystal's bands, which is crude at 10²¹ per cm³. Phonon drag and polarons are left out, and whether the crystal can be so doped or so heated isn't calculated."], "caution": "Some of these results are doubtful; see the notes after them.", "values": {"seebeck_coefficient_microvolt_per_K": null}, "structure": {"cell": {"a": 5.739, "c": 4.498}, "sites": [["K", "1a", 0, 0, 0], ["Au", "2c", "1/3", "2/3", 0], ["Au", "3g", 0.5, 0, 0.5]], "relaxed_in": "r²SCAN", "starting_structure": "a measured one from the Crystallography Open Database"}, "ground_state": {"method": "r²SCAN", "program": "dft", "energy_above_hull_meV_per_atom": 0, "magnetic_order": "none"}, "notes_on_the_results": {"notes": ["The interpolation misses further points by about 24 meV, which is more than our check allows. So the figures are only a guide, and aren't counted as this crystal's values.", "The bands are r²SCAN's, corrected by a fit to HSE06's own levels at 66 k-points. Near the edges the fit misses a point that is left out of it by about 26 meV, on average.", "The bands have an overlap of 2.15 eV, against an overlap of 1.80 eV in r²SCAN with spin–orbit coupling. A narrow gap or an overlap can change much with the method, and these results with it. HSE06 was made self-consistent on a thin k-mesh, which can widen a narrow gap by about 0.05 eV.", "Within 0.3 eV of their top, the valence bands have maxima at a point near k = (0.08, 0, 0) (6 valleys). Here k is in the reciprocal axes of the conventional cell. Valleys with a barrier of under 15 meV between them count as one.", "BoltzTraP2 interpolated the bands from 740 k-points that symmetry leaves distinct, and misses further points in and around the overlap by about 24 meV.", "If the real crystal has a gap, even HSE06 may leave it too narrow or closed, since the structure was relaxed without one, which can move the bonds that set it.", "The undoped crystal's own electrons and holes change the coefficient by 10 μV/K or more up to 10²¹ per cm³ at 300 K, up to 10²¹ at 600 K and up to 10²¹ at 900 K, and the second set's often at heavier doping and lower temperature too. Those values, of which some even have their sign reversed, hang on the overlap, and on giving electrons and holes the same relaxation time.", "The undoped values hang on the overlap, and the coefficient above all on the assumption that electrons and holes have the same relaxation time. At 300, 600 and 900 K the two sets disagree even in its sign, so the bands alone don't settle it.", "No doping that was calculated gives the coefficient the carriers' own sign, so they have no power factor."]}, "run_times": {"this_property": ["r²SCAN+SOC single point with band energies, 10 runs (6 atoms, 441 k-points): from 9 s (bands at 40 k-points) to 39 s (bands at 87 k-points) on 16 vCPUs, summing to 3.2 min.", "r²SCAN+SOC single point with band energies (6 atoms, 441 k-points, bands at 3 k-points): 18 s on 4 vCPUs (AMD EPYC).", "Gaussian-process model of a hybrid's correction to the bands, 5 runs: 1 to 2 s each on 4 vCPUs (Intel Xeon), summing to 6 s.", "HSE06+SOC single point with band energies, 4 runs (6 atoms, 36 k-points, light settings): from 54 s (bands at 13 k-points) to 71 s (bands at 18 k-points) on 16 vCPUs (AMD EPYC), summing to 4.0 min.", "BoltzTraP2, band interpolation and Boltzmann transport (6 atoms, 10 bands, 740 irreducible k-points): 40 s on 4 vCPUs (Intel Xeon).", "BoltzTraP2, band interpolation and search for valleys (6 atoms, 10 bands, 740 irreducible k-points): 33 s on 4 vCPUs (Intel Xeon).", "Together these used 2.0 vCPU-hours."]}}